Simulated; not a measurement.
{"formula": "CdC6O4Cl2·3H2O", "space_group": "C2/c", "property": "electric field gradients and quadrupole couplings", "method": {"name": "r²SCAN+rVV10", "program": "dft", "known_error": "In our tests on 74 crystals, 83 quadrupole couplings of various elements lay typically 10% from the measured ones, and within 25% four times in five, though small ones can be far off."}, "notes": ["The gradients are for atoms at rest. Vzz is the tensor's principal value of largest size. A coupling is the size of eQVzz/h, for the isotope's tabulated quadrupole moment Q (Stone, IAEA, INDC(NDS)-0833, 2021). A site's number counts its element's sites in the structure's order.", "Our tests had no ²H. Where water or a CH₃, NH₃ or NH₄ group turns, a measured coupling is an average, and can be far smaller.", "The remaining notes are on the crystal's structure and ground state.", "The gap of an oxide of Zn, Cd, In or tetravalent Sn in r²SCAN+rVV10 is often half the real one."], "caution": "Some of these results are doubtful; see the notes after them.", "structure": {"cell": {"a": 4.727, "b": 14.462, "c": 14.026, "beta": 91.37}, "sites": [["Cd", "4e", 0, 0.1089, 0.25], ["H", "8f", 0.1244, 0.2004, 0.7896], ["H", "8f", 0.1015, 0.4981, 0.8552], ["H", "8f", 0.1839, 0.0706, 0.6929], ["C", "8f", 0.0369, 0.3197, 0.4813], ["C", "8f", 0.0624, 0.2462, 0.4178], ["C", "8f", 0.2006, 0.325, 0.5655], ["O", "4e", 0, 0.8386, 0.25], ["O", "8f", 0.0995, 0.2331, 0.1533], ["O", "8f", 0.1644, 0.3837, 0.6298], ["O", "8f", 0.2155, -0.0065, 0.173], ["Cl", "8f", 0.2239, 0.4014, 0.0405]], "relaxed_in": "r²SCAN+rVV10", "starting_structure": "a measured one from the Crystallography Open Database"}, "values": {"sites": {"Cd": {"Vzz_1e21_V_per_m2": 8.84, "asymmetry": 0.13}, "H1": {"Vzz_1e21_V_per_m2": 3.52, "asymmetry": 0.11, "isotope": "2H", "quadrupole_coupling_size_MHz": 0.243, "highest_NQR_line_MHz": 0.189}, "H2": {"Vzz_1e21_V_per_m2": 4.05, "asymmetry": 0.1, "isotope": "2H", "quadrupole_coupling_size_MHz": 0.28, "highest_NQR_line_MHz": 0.217}, "H3": {"Vzz_1e21_V_per_m2": 3.4, "asymmetry": 0.13, "isotope": "2H", "quadrupole_coupling_size_MHz": 0.235, "highest_NQR_line_MHz": 0.184}, "C1": {"Vzz_1e21_V_per_m2": 3.88, "asymmetry": 0.05}, "C2": {"Vzz_1e21_V_per_m2": 3.43, "asymmetry": 0.56}, "C3": {"Vzz_1e21_V_per_m2": 3.56, "asymmetry": 0.48}, "O1": {"Vzz_1e21_V_per_m2": -12.4, "asymmetry": 0.91, "isotope": "17O", "quadrupole_coupling_size_MHz": 7.69, "highest_NQR_line_MHz": 2.07}, "O2": {"Vzz_1e21_V_per_m2": -12.1, "asymmetry": 0.63, "isotope": "17O", "quadrupole_coupling_size_MHz": 7.47, "highest_NQR_line_MHz": 2.1}, "O3": {"Vzz_1e21_V_per_m2": -12.9, "asymmetry": 0.46, "isotope": "17O", "quadrupole_coupling_size_MHz": 7.97, "highest_NQR_line_MHz": 2.3}, "O4": {"Vzz_1e21_V_per_m2": -14.7, "asymmetry": 0.69, "isotope": "17O", "quadrupole_coupling_size_MHz": 9.13, "highest_NQR_line_MHz": 2.54}, "Cl": {"Vzz_1e21_V_per_m2": 35.8, "asymmetry": 0.15, "Vzz_axis": "towards a neighbouring C", "isotope": "35Cl", "quadrupole_coupling_size_MHz": 70.8, "highest_NQR_line_MHz": 35.5}}}, "ground_state": {"method": "r²SCAN+rVV10", "program": "dft", "energy_above_hull_meV_per_atom": 218, "magnetic_order": "none"}, "notes_on_the_results": {"notes": ["By Löwdin's projections, Cl's p orbital along the axis of Vzz holds 1.26 electrons, and the two across it 1.93 each on average. These counts move charge from anions to cations, so they compare only between sites with like neighbours, and to about 0.03 electron. In our tests such counts followed large changes of a gradient, but not always those of about 10%.", "Where the asymmetry is near 1, Vzz's sign and axis say little.", "The remaining notes are on the crystal's structure and ground state.", "Its volume ends 5% smaller than in the measured structure from which it began. The calculation leaves out thermal and zero-point expansion."]}, "run_times": {"this_property": ["r²SCAN+rVV10 single point with electric field gradients (44 atoms, 80 k-points): 16 s on 16 vCPUs (AMD EPYC).", "r²SCAN+rVV10 single point (44 atoms, 80 k-points): 24 s on 16 vCPUs (AMD EPYC).", "Together these used 11 vCPU-minutes."]}}